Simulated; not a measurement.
{"formula": "LiSc2TaN4", "space_group": "Fmm2", "property": "spin–orbit splittings at the band edges", "method": {"name": "r²SCAN with spin–orbit coupling", "program": "dft", "known_error": "In our tests on 11 semiconductors with no atom heavier than tellurium, r²SCAN's split-off energies were typically 5% under the measured ones (in Carrier and Wei, arXiv:cond-mat/0403409), while its gaps are usually too narrow, and its spin splittings have had only one test against measurement (Sakano et al., arXiv:1205.3005)."}, "notes": ["The bands, and so the gap, were made self-consistent with spin–orbit coupling, with no atom moved.", "Coordinates of k are in the reciprocal axes of the conventional cell."], "caution": "Some of these results are doubtful; see the notes after them.", "values": {"r²SCAN_gap_without_the_coupling_eV": 0.79, "r²SCAN_gap_with_the_coupling_eV": 0.79, "valence_top_at": "zone-boundary point k = (1, 0, 0)", "conduction_bottom_at": "Γ", "valence_spin_splitting_meV": 0, "valence_spin_splitting_coefficient_α_eV_Å": "under 0.05", "conduction_spin_splitting_meV": 0, "conduction_spin_splitting_coefficient_α_eV_Å": 0.08}, "structure": {"cell": {"a": 6.178, "b": 9.078, "c": 6.182}, "sites": [["Li", "4a", 0, 0, 0], ["Sc", "8b", 0.25, 0.25, 0.2491], ["Ta", "4a", 0, 0, 0.4734], ["N", "8c", 0, 0.2268, 0.5021], ["N", "8d", 0.243, 0, 0.2605]], "relaxed_in": "r²SCAN", "starting_structure": "a calculated one from the Alexandria database"}, "ground_state": {"method": "r²SCAN", "program": "dft", "energy_above_hull_meV_per_atom": 7, "magnetic_order": "none"}, "notes_on_the_results": {"notes": ["r²SCAN's gap with the coupling, 0.79 eV, is well under HSE06's with spin–orbit coupling, 1.39, which can make the spin splittings many times too large.", "Without the coupling, neither edge is a threefold level that lies clear of the other bands, so no split-off energy is given.", "Spins at the valence edge: the band's two branches lie within 1 meV of each other. Near the zone-boundary point k = (1, 0, 0) they have no splitting that is linear in k, or one with a coefficient under 0.05 eV Å. The fit gives about 0.012, which is too small to be resolved here.", "Spins at the conduction edge: the band's two branches lie within 1 meV of each other. Near Γ they part by 2αk, with a linear coefficient α of 0.08 eV Å along [1 0 0] and next to nothing across it. The spins keep mostly to one axis, along [0 1 0]. Their component along it makes up 99% of their squared length, with each direction of k weighted by its splitting squared. Rashba's pattern makes up 58% of the spins' squared length, with the same weights.", "The remaining notes are on the crystal's structure and ground state.", "At its size, the gap in r²SCAN is typically 20 to 40% too narrow, by our tests, and can be under half the real one."]}, "run_times": {"this_property": ["r²SCAN+SOC single point with band energies (8 atoms, 180 k-points, with a search for the band edges over many further k-points): 9 s on 16 vCPUs (AMD EPYC)."]}}